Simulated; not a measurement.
{"material": "amorphous SiO₂/largely crystalline HfO₂ with an oxide layer of Lu", "family": "dipole layers between amorphous silica and largely crystalline hafnia", "design": {"dopant": "Lu", "codopant": null, "share": 50}, "added_cations_1e14_per_cm2": {"Lu": 7.26}, "method": "Learned potentials made this structure. NEP89 quenched the two films, and PET-MAD relaxed them, and then, with every mass set to 25 u, melted the middle of the stack at 5000 K, held it at 3200 K for 4.5 ps, cooled it to 1400 K in 9 ps and then to 100 K, and relaxed it. r²SCAN at 500 eV (PAW, Γ point, dipole correction) then relaxed it for up to 12 steps, towards 0.12 eV/Å. Atoms tagged 0 stayed where the potentials put them, and those tagged 2 moved as one body. The undoped stacks' and crystalline oxides' values were calculated beforehand in the DFT code, with the same PAW files. A threshold shift is the vacuum step of a blank, which is the same stack with a layer of HfO₂, less this stack's.", "check_against_measurements": "This method missed its check: for six elements, differences between mean shifts were 0.32 V off, where 0.25 was allowed and predicting no change gives 0.44. That supports a large change's direction, and not its size. The other quantities are unchecked. No measured shift was compared for Lu.", "limits": "There is no silicon channel, gate metal or fixed charge, and the layer was put at the interface by hand. The potentials have no explicit long-range electrostatics. PET-MAD's energies favour large dipoles more than r²SCAN's do, so it probably exaggerates differences between layers. The slab's free faces can set its gap. The melt's height is fixed by an assumed volume for each oxide, which the added thickness mostly repeats.", "note": "This is one small glass. Its step scatters from glass to glass by 0.6 to 1.2 V, depending on the layer, so only the mean of many is a prediction. A state's shares are as the DFT code divides it among the atoms, and another division would give other shares.", "zero_of_the_shifts": "The blank only adds HfO₂ to HfO₂, which should shift nothing, yet its vacuum step lies 0.26 ± 0.05 V from that of the stack with no layer, for an unknown cause. So the zero of these shifts is unsure by about that much, and those from the blank were mostly more negative than the measured ones. This layer's mean shift is negative from the blank and positive from the stack with no layer, so the calculation doesn't show which way it moves a threshold.", "threshold_shift_of_all_cells_V": {"mean": -0.252, "standard_error": 0.076, "cells": 128, "mean_from_the_stack_with_no_layer": 0.013}, "r2SCAN": {"vacuum_step_hafnia_less_silica_eV": 0.784, "slab_gap_eV": 3.456, "highest_filled_state_shares": {"O": 0.96, "Si": 0.0, "Hf": 0.04, "Lu": 0.0}, "lowest_empty_state_shares": {"O": 0.67, "Si": 0.31, "Hf": 0.01, "Lu": 0.01}, "threshold_shift_V": -2.606, "largest_force_left_eV_per_angstrom": 0.166, "dopants": {"Lu": {"effective_coordination_number": 5.12, "oxygen_bond_angstrom": 2.21, "share_of_its_oxygens_on_Si": 0.39, "share_of_its_oxygens_on_Hf": 0.79}}, "Si_O_Si_bridges": 41, "oxygens_on_one_Si": 14, "O_O_bonds": 0}, "structure_from_the_learned_potentials": {"cell_angstrom": [10.5, 10.5, 29.0], "elements": "O O Si O O O O O O Si Si Si Si O O Si O Si O O O Si Si O O Si O O Si O O O O Si O Si Si O O Si O O O O O O O O Si O O O Si O O O O Si Si Si Si O Si Si O O O O O Si O O Hf O O Hf O Hf Hf O O O Hf Hf O O Hf O Hf O Hf O O O Hf O Hf O O O O O Hf O O O O O O O O O O O O O O O O Hf O O Hf Hf O O O Hf O O Hf Hf O O O Hf O O Hf Hf O Hf Hf Hf Lu Lu Lu O O O O O O O Lu O O Lu Lu O O Lu Lu O", "tags": "11001001010010001110111011101010100111100110100101100101011000010011101021212121212121112222221211111221222211121111211111121122221122221221212211111111111111111111", "positions_angstrom": [[8.55, 2.18, 12.336], [4.274, 8.481, 9.963], [0.344, 5.976, 6.282], [9.718, 9.804, 5.471], [4.293, 2.901, 10.46], [4.152, 6.838, 7.969], [7.251, 0.693, 5.355], [8.752, 4.554, 11.379], [0.529, 8.757, 7.589], [6.782, 9.91, 11.489], [0.458, 9.596, 8.961], [3.5, 6.407, 6.542], [4.441, 8.697, 13.181], [6.832, 5.11, 6.832], [0.654, 3.058, 8.014], [5.507, 4.121, 6.7], [6.869, 10.17, 9.888], [9.806, 9.281, 11.758], [7.958, 5.739, 9.205], [6.113, 8.684, 7.975], [9.903, 2.497, 10.219], [5.582, 3.503, 9.771], [7.525, 5.456, 10.746], [4.323, 5.068, 6.085], [9.153, 4.223, 15.92], [0.421, 0.209, 14.191], [6.172, 3.266, 12.842], [5.189, 3.599, 8.208], [0.64, 2.098, 9.292], [5.562, 2.706, 5.828], [7.279, 6.499, 11.943], [8.28, 10.356, 7.558], [6.36, 0.829, 12.206], [6.818, 10.139, 8.241], [4.544, 0.043, 5.438], [3.239, 1.878, 11.064], [7.618, 4.79, 16.074], [3.625, 0.325, 10.851], [9.825, 9.378, 10.117], [5.759, 1.071, 5.992], [3.595, 9.379, 7.589], [4.395, 9.843, 14.349], [6.841, 2.57, 10.267], [9.48, 6.137, 7.212], [3.219, 2.196, 12.639], [8.721, 3.647, 7.562], [3.735, 7.748, 5.58], [1.754, 9.161, 9.891], [0.486, 8.895, 5.955], [0.399, 3.398, 12.592], [8.213, 8.485, 14.859], [1.92, 6.02, 6.76], [4.563, 8.34, 8.393], [5.968, 4.901, 10.539], [1.916, 9.595, 5.51], [4.528, 7.202, 13.702], [0.292, 7.362, 5.386], [3.108, 9.304, 10.717], [7.015, 2.294, 11.885], [8.717, 0.44, 6.087], [3.476, 9.358, 5.961], [0.119, 4.393, 5.803], [10.071, 3.192, 6.797], [9.628, 3.192, 11.658], [9.642, 1.796, 6.085], [0.574, 0.648, 8.585], [1.907, 2.193, 10.249], [10.384, 7.899, 12.401], [4.134, 3.95, 14.467], [8.234, 5.179, 7.699], [8.197, 9.344, 12.05], [5.866, 0.78, 7.588], [6.554, 5.859, 22.118], [5.162, 7.726, 16.609], [4.805, 6.972, 21.827], [1.613, 7.119, 13.679], [6.552, 4.486, 23.591], [6.375, 1.723, 17.254], [1.306, 3.195, 23.219], [1.079, 0.894, 17.533], [3.056, 4.486, 23.589], [5.299, 10.427, 17.581], [8.305, 8.446, 23.214], [2.108, 3.631, 13.651], [1.307, 9.701, 21.632], [0.169, 4.031, 17.909], [6.071, 6.895, 18.357], [10.212, 5.829, 20.024], [3.053, 5.859, 22.116], [3.054, 9.736, 23.59], [10.055, 0.612, 22.114], [10.054, 4.489, 23.591], [3.055, 2.045, 23.645], [6.555, 7.295, 23.643], [1.187, 10.197, 19.129], [1.306, 4.45, 21.635], [3.242, 7.295, 17.337], [9.885, 7.102, 16.679], [7.205, 5.601, 14.683], [1.668, 6.087, 17.907], [6.212, 5.622, 19.882], [8.303, 4.45, 21.636], [8.305, 3.195, 23.218], [4.455, 7.999, 19.08], [10.055, 2.047, 23.643], [3.054, 7.295, 23.641], [4.805, 1.724, 21.828], [10.055, 7.298, 23.642], [7.452, 8.162, 19.177], [9.74, 0.535, 15.289], [1.683, 3.89, 15.604], [8.303, 9.7, 21.63], [6.523, 0.962, 15.362], [2.407, 9.107, 17.674], [6.529, 0.325, 19.941], [3.022, 0.299, 19.889], [8.304, 6.975, 21.827], [3.068, 5.666, 20.087], [10.034, 0.549, 19.954], [0.482, 5.415, 16.313], [0.032, 10.494, 12.603], [7.973, 9.668, 17.183], [4.589, 4.354, 19.57], [6.554, 0.61, 22.118], [2.815, 3.492, 18.734], [10.091, 8.958, 18.513], [10.054, 9.738, 23.584], [1.306, 8.446, 23.215], [4.804, 9.697, 21.633], [1.306, 1.727, 21.828], [8.317, 10.163, 19.223], [1.361, 4.724, 19.452], [4.806, 4.448, 21.633], [6.555, 2.045, 23.644], [6.555, 9.736, 23.589], [4.805, 8.443, 23.217], [0.051, 6.089, 14.304], [8.304, 1.726, 21.827], [3.054, 0.61, 22.119], [9.573, 9.054, 16.198], [1.304, 6.975, 21.826], [4.753, 9.904, 19.46], [10.054, 5.861, 22.119], [4.806, 3.194, 23.216], [5.461, 5.303, 13.423], [9.17, 6.951, 18.702], [6.306, 9.366, 15.784], [8.248, 1.554, 18.017], [5.651, 8.962, 12.128], [7.578, 5.857, 17.356], [2.369, 5.475, 12.929], [5.297, 2.852, 18.475], [4.483, 5.52, 17.782], [0.928, 9.232, 14.828], [8.659, 6.873, 13.562], [2.988, 8.712, 12.273], [4.017, 1.759, 16.07], [3.669, 3.714, 16.711], [9.941, 2.275, 16.924], [6.57, 3.568, 16.253], [1.615, 1.246, 14.485], [2.657, 0.174, 16.117], [5.015, 1.834, 14.144], [2.276, 6.844, 15.558]]}, "structure_after_r2SCAN": {"cell_angstrom": [10.5, 10.5, 29.0], "elements": "O O Si O O O O O O Si Si Si Si O O Si O Si O O O Si Si O O Si O O Si O O O O Si O Si Si O O Si O O O O O O O O Si O O O Si O O O O Si Si Si Si O Si Si O O O O O Si O O Hf O O Hf O Hf Hf O O O Hf Hf O O Hf O Hf O Hf O O O Hf O Hf O O O O O Hf O O O O O O O O O O O O O O O O Hf O O Hf Hf O O O Hf O O Hf Hf O O O Hf O O Hf Hf O Hf Hf Hf Lu Lu Lu O O O O O O O Lu O O Lu Lu O O Lu Lu O", "tags": "11001001010010001110111011101010100111100110100101100101011000010011101021212121212121112222221211111221222211121111211111121122221122221221212211111111111111111111", "positions_angstrom": [[8.532, 2.235, 12.321], [4.232, 8.466, 9.945], [0.344, 5.976, 6.282], [9.718, 9.804, 5.471], [4.294, 2.825, 10.429], [4.152, 6.838, 7.969], [7.251, 0.693, 5.355], [8.682, 4.584, 11.33], [0.529, 8.757, 7.589], [6.684, 9.991, 11.449], [0.458, 9.596, 8.961], [3.5, 6.407, 6.542], [4.33, 8.758, 13.104], [6.832, 5.11, 6.832], [0.654, 3.058, 8.014], [5.507, 4.121, 6.7], [6.79, 10.253, 9.854], [9.662, 9.211, 11.649], [7.915, 5.762, 9.171], [6.113, 8.684, 7.975], [9.822, 2.489, 10.148], [5.56, 3.489, 9.765], [7.457, 5.485, 10.702], [4.323, 5.068, 6.085], [8.855, 4.004, 15.608], [0.29, 0.007, 14.063], [6.129, 3.351, 12.731], [5.189, 3.599, 8.208], [0.602, 2.097, 9.286], [5.562, 2.706, 5.828], [7.196, 6.555, 11.854], [8.28, 10.356, 7.558], [6.305, 0.917, 12.159], [6.818, 10.139, 8.241], [4.544, 0.043, 5.438], [3.181, 1.871, 11.042], [7.314, 4.551, 15.829], [3.513, 0.306, 10.849], [9.752, 9.327, 10.011], [5.759, 1.071, 5.992], [3.595, 9.379, 7.589], [4.132, 9.892, 14.242], [6.866, 2.619, 10.219], [9.48, 6.137, 7.212], [3.114, 2.252, 12.593], [8.721, 3.647, 7.562], [3.735, 7.748, 5.58], [1.714, 9.105, 9.873], [0.486, 8.895, 5.955], [0.414, 3.462, 12.382], [7.888, 8.394, 14.574], [1.92, 6.02, 6.76], [4.563, 8.34, 8.393], [5.894, 4.923, 10.492], [1.916, 9.595, 5.51], [4.772, 7.383, 13.739], [0.292, 7.362, 5.386], [3.056, 9.274, 10.696], [7.003, 2.356, 11.846], [8.717, 0.44, 6.087], [3.476, 9.358, 5.961], [0.119, 4.393, 5.803], [10.071, 3.192, 6.797], [9.58, 3.226, 11.575], [9.642, 1.796, 6.085], [0.574, 0.648, 8.585], [1.877, 2.238, 10.21], [10.165, 7.794, 12.26], [4.019, 4.034, 14.302], [8.234, 5.179, 7.699], [8.081, 9.4, 11.944], [5.866, 0.78, 7.588], [6.126, 5.69, 21.83], [4.868, 7.585, 16.48], [4.377, 6.804, 21.539], [1.405, 7.136, 13.543], [6.125, 4.317, 23.302], [6.014, 1.484, 17.091], [0.879, 3.027, 22.93], [0.803, 0.758, 17.329], [2.628, 4.318, 23.3], [4.739, 10.29, 17.27], [7.878, 8.277, 22.926], [2.084, 3.87, 13.418], [0.88, 9.532, 21.343], [-0.16, 3.829, 17.605], [5.814, 6.719, 18.137], [9.82, 5.632, 19.724], [2.626, 5.69, 21.827], [2.627, 9.567, 23.302], [9.627, 0.444, 21.826], [9.627, 4.32, 23.302], [2.627, 1.877, 23.356], [6.127, 7.126, 23.354], [0.831, 10.041, 18.884], [0.879, 4.281, 21.346], [2.936, 7.13, 17.214], [9.505, 6.888, 16.122], [6.952, 5.455, 14.498], [1.196, 5.991, 17.622], [5.835, 5.449, 19.647], [7.875, 4.282, 21.347], [7.878, 3.026, 22.929], [4.216, 7.796, 18.919], [9.627, 1.878, 23.354], [2.626, 7.126, 23.352], [4.377, 1.555, 21.539], [9.627, 7.129, 23.354], [7.275, 7.88, 18.934], [9.536, 0.368, 15.076], [1.549, 3.857, 15.335], [7.876, 9.531, 21.342], [6.326, 0.758, 15.215], [2.212, 8.975, 17.606], [6.106, 0.107, 19.563], [2.617, 0.203, 19.661], [7.877, 6.806, 21.538], [2.652, 5.547, 19.772], [9.631, 0.304, 19.681], [0.154, 5.169, 16.03], [-0.038, 10.401, 12.446], [7.563, 9.419, 16.953], [4.22, 4.207, 19.324], [6.127, 0.441, 21.829], [2.472, 3.376, 18.424], [9.806, 8.774, 18.081], [9.626, 9.57, 23.295], [0.878, 8.277, 22.926], [4.377, 9.528, 21.345], [0.879, 1.558, 21.539], [7.931, 9.906, 18.995], [0.985, 4.553, 19.179], [4.378, 4.279, 21.344], [6.128, 1.876, 23.355], [6.128, 9.568, 23.301], [4.378, 8.274, 22.928], [0.045, 5.78, 13.959], [7.877, 1.557, 21.538], [2.627, 0.441, 21.83], [9.223, 8.936, 15.951], [0.877, 6.806, 21.537], [4.287, 9.72, 19.18], [9.626, 5.692, 21.83], [4.378, 3.026, 22.928], [5.238, 5.38, 13.175], [8.953, 6.736, 18.284], [5.986, 9.125, 15.496], [7.925, 1.309, 17.778], [5.483, 9.112, 12.024], [7.291, 5.578, 17.137], [2.544, 5.665, 12.705], [5.011, 2.764, 18.233], [4.166, 5.4, 17.562], [0.582, 8.95, 14.594], [8.533, 6.676, 13.556], [2.903, 8.612, 12.212], [3.894, 1.756, 15.868], [3.456, 3.666, 16.468], [9.602, 2.018, 16.708], [6.27, 3.315, 15.949], [1.526, 0.928, 14.418], [2.656, 0.089, 16.052], [4.991, 1.916, 14.052], [2.166, 6.863, 15.339]]}, "run_times": ["melt and quench of 2 cells with the learned potential PET-MAD, 64 runs (164 atoms): 2,737 to 4,659 s each on 4 vCPUs (AMD EPYC, Intel Xeon).", "r²SCAN relaxation, 128 runs (164 atoms): 130 to 1,307 s each on 16 vCPUs (AMD EPYC, Intel Xeon).", "HSE06 single point, 4 runs (164 atoms): 473 to 563 s each on 16 vCPUs (AMD EPYC)."]}